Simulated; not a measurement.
{"formula": "Rb2VTe3", "space_group": "P-1", "property": "orbital make-up of the electronic states", "method": {"name": "r²SCAN+rVV10, with Löwdin's projections of the states", "program": "our DFT code", "known_error": "In our tests on 61 crystals, our DFT code and VASP agreed within 0.05 eV on a centre and 1 point on a share nine times in ten, but another choice of orbitals often changes a share by 10 to 60% of itself, and typically moves a centre by 0.1 eV, or by 0.3 for an early metal's d and 0.7 for a metal's p."}, "notes": ["Our DFT code projects the states on free atoms' orbitals, made orthogonal by Löwdin's method, and our own script averages over energy, so counts and shares are approximate.", "A shell's centre is the mean energy of the middle 80% of its filled states, over all its element's atoms, and its marks are the means around their 10% and 90% points. Its count includes its share of the bonds, so a formally empty shell has one too.", "Energies are from the valence-band top, and states are counted down to −17 eV. A shell may have gaps between its marks, so its centre is a mean and needn't be a level. Weight in a distant band can pull a mark far out, and the centre too.", "The shares of the highest filled and the lowest empty state are means over any states that are degenerate with them. Those within 0.3 eV can differ, since a flatter band nearby can outweigh that state.", "The rest of the states lies in shells that aren't named, such as most elements' outer s, or in no orbital, as between the atoms. Most metals' empty p shells aren't projected on, so their neighbours' counts and shares take in part of that weight.", "These states are calculated without spin–orbit coupling, which would split Rb 4p and Te 5p.", "The remaining notes are on the crystal's structure and ground state.", "Without a U, the gap in r²SCAN+rVV10 of a compound with moments on an open d shell can be several times too narrow.", "r²SCAN+rVV10 can choose the wrong magnetic order, or give one to a crystal that really has none."], "values": {"filled_shells": {"Rb 4p": {"electrons_per_atom": 6.0, "centre_eV": -11.17, "lower_mark_eV": -11.4, "upper_mark_eV": -10.8}, "V 3d": {"electrons_per_atom": 3.8, "centre_eV": -1.62, "lower_mark_eV": -3.2, "upper_mark_eV": -0.1}, "Te 5s": {"electrons_per_atom": 1.8, "centre_eV": -10.27, "lower_mark_eV": -11.2, "upper_mark_eV": -9.6}, "Te 5p": {"electrons_per_atom": 4.7, "centre_eV": -1.79, "lower_mark_eV": -2.9, "upper_mark_eV": -0.6}}, "shares_within_0.3_eV_of_the_valence_band_top_percent": {"V 3d": 70, "Te 5p": 24, "Te 5s": 1, "the rest": 4}, "shares_within_0.3_eV_of_the_conduction_band_bottom_percent": {"V 3d": 68, "Te 5p": 27, "the rest": 4}, "shares_of_the_highest_filled_state_percent": {"V 3d": 68, "Te 5p": 26, "Te 5s": 2, "the rest": 4}, "shares_of_the_lowest_empty_state_percent": {"V 3d": 73, "Te 5p": 21, "the rest": 6}}, "structure": {"cell": {"a": 7.53, "b": 7.856, "c": 9.391, "alpha": 72.86, "beta": 70.05, "gamma": 68.83}, "sites": [["Rb", "2i", 0.0886, 0.1843, 0.1403], ["Rb", "2i", 0.368, 0.5352, 0.3135], ["V", "2i", 0.3724, 0.0499, 0.6728], ["Te", "2i", 0.146, 0.3626, 0.721], ["Te", "2i", 0.2789, 0.9257, 0.4891], ["Te", "2i", 0.3893, 0.8174, 0.9179]], "relaxed_in": "r²SCAN+rVV10", "starting_structure": "a calculated one from the Open Quantum Materials Database"}, "ground_state": {"method": "r²SCAN+rVV10", "program": "our DFT code", "energy_above_hull_meV_per_atom": 27, "magnetic_order": "antiferromagnetic"}, "notes_on_the_results": {"notes": ["The highest energy at which Rb 4p holds most of the states is −11.06 eV, and the next band begins 0.05 eV above that.", "The remaining notes are on the crystal's structure and ground state.", "The crystal's relaxation began in space group C2/m with 12 atoms in the primitive cell, and didn't keep that symmetry."]}, "run_times": {"this_property": ["Our DFT code, r²SCAN+rVV10 single point with density of states (24 atoms, 48 k-points, 245-point k-mesh for the density of states, spin-polarised): 24 min on 16 vCPUs (Intel Xeon)."]}}